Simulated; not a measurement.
{"formula": "Fe2InSnO6", "space_group": "P1", "property": "lattice thermal conductivity", "of": {"temperature_K": 600}, "method": {"name": "the phonons' Boltzmann equation with three-phonon, four-phonon and isotope scattering but none by spins, and wave-like tunnelling between branches, on forces from r²SCAN+U", "program": "The DFT code, phono3py 4.13 and FourPhonon 1.3, with our own scripts for the force constants", "known_error": "In our test of r²SCAN near 300 K on 7 crystals with such strongly damped phonons, it was typically a factor of 1.4 from the measured value, and mostly too low. None of those was a metal or a magnet, or held hydrogen."}, "notes": ["The crystal is taken as perfectly ordered, and any mixing of its elements on one kind of site, as in a solid solution, would usually lower the conductivity, and greatly if their masses differ widely.", "The conductivity is a mean over directions, for the perfect lattice as it is at 0 K, whether or not that survives to this temperature.", "The force constants were fitted to the forces in 296 randomly displaced supercells, with Born charges found by perturbation theory with PBEsol+U, on the crystal as relaxed in that, with a U of 3.5 eV on Fe.", "The forces are those of the ferrimagnetic state that was calculated, at 0 K. Heat that the spins carry is left out, and so is their scattering of phonons. That scattering would lower the lattice's part, above all where the spins are disordered. In our test at 300 K, MnF₂, MnO and MnTe, and NiO and Fe₂O₃ with a U, came out at 0.7 to 1.4 times their measured conductivities, but Cr₂O₃ at 3.4 times.", "The strongest bonds set the cubic forces' share, which says little of a loosely held atom.", "The carriers' medians are weighted by the heat that each mode carries, and that of the free path needn't be the product of the other two. These medians follow whichever modes still carry the heat, so more scattering can raise them.", "Branches are counted from the lowest at each wavevector.", "The phonons' mesh has 891 wavevectors, and a listed mode's share of the heat is that of all its equivalent wavevectors together. The modes nearest Γ also stand for the longer waves that the mesh misses, so their shares, and those of the lowest frequencies, depend on the mesh.", "Tunnelling between branches is in the conductivity, and is left out of the shares of the heat and of the medians.", "An element's sites are numbered in the order in which the structure lists them.", "The heat capacity and the diffusivity too are the vibrations' alone.", "Wavevectors q are in the reciprocal axes of the conventional cell.", "The values leave out spin–orbit coupling.", "The remaining notes are on the crystal's structure and ground state.", "In our tests on oxides, the gap in r²SCAN with a U missed measured ones by 0.5 eV on average, and was about as often too wide as too narrow.", "r²SCAN+U can choose the wrong magnetic order, or give one to a crystal that really has none.", "With a U, an order of the d orbitals can distort a crystal far more than it really does."], "caution": "Some of these results are doubtful; see the notes after them.", "values": {"conductivity_W_per_m_K": 4.1, "conductivity_by_axis_W_per_m_K": {"a": 4.0, "b": 4.2, "c": 4.0}, "principal_conductivities_W_per_m_K": [3.8, 4.2, 4.2], "isotopically_pure_conductivity_W_per_m_K": 4.1, "conductivity_in_100_nm_grains_W_per_m_K": 3.1, "conductivity_by_axis_within_one_100_nm_grain_W_per_m_K": {"a": 3.0, "b": 3.2, "c": 3.0}, "frequency_below_which_heat_is_carried_in_100_nm_grains_cm-1": {"50%": 79, "90%": 214}, "percent_of_heat_by_the_lowest_three_branches_in_100_nm_grains": 77, "lattice_thermal_diffusivity_mm2_per_s": 1.2, "isochoric_heat_capacity_MJ_per_m3_K": 3.37, "heat_carriers": {"median_free_path_nm": 27, "median_speed_km_per_s": 3.2, "median_lifetime_ps": 6.4, "percent_of_heat_capacity_that_carries_half_the_heat": 0.46}, "frequency_below_which_heat_is_carried_cm-1": {"50%": 63, "90%": 169}, "percent_of_heat_by_frequency_cm-1": {"0 to 50": 34, "50 to 100": 44, "100 to 150": 10, "150 to 200": 4, "200 to 250": 3, "250 to 300": 1, "over 300": 4}, "percent_of_heat_by_branch": {"1": 21, "2": 32, "3": 31, "4": 3, "5": 2, "6": 2, "7 to 30": 10}, "modes_that_carry_the_most_heat": [{"branch": 3, "at": "q = (0, 0, 1/9)", "equivalent_wavevectors": 2, "frequency_cm-1": 49, "speed_km_per_s": 6.0, "lifetime_ps": 34, "percent_of_heat": 5.1}, {"branch": 3, "at": "q = (1/11, −1/9, 0)", "equivalent_wavevectors": 2, "frequency_cm-1": 53, "speed_km_per_s": 6.7, "lifetime_ps": 17, "percent_of_heat": 3.3}, {"branch": 3, "at": "q = (1/11, 0, −1/9)", "equivalent_wavevectors": 2, "frequency_cm-1": 50, "speed_km_per_s": 6.5, "lifetime_ps": 16, "percent_of_heat": 2.9}, {"branch": 3, "at": "q = (0, 1/9, 0)", "equivalent_wavevectors": 2, "frequency_cm-1": 56, "speed_km_per_s": 6.5, "lifetime_ps": 15, "percent_of_heat": 2.7}, {"branch": 2, "at": "q = (1/11, 0, 0)", "equivalent_wavevectors": 2, "frequency_cm-1": 28, "speed_km_per_s": 3.5, "lifetime_ps": 54, "percent_of_heat": 2.6}, {"branch": 3, "at": "q = (1/11, 0, 0)", "equivalent_wavevectors": 2, "frequency_cm-1": 51, "speed_km_per_s": 6.3, "lifetime_ps": 12, "percent_of_heat": 1.9}, {"branch": 1, "at": "q = (1/11, 0, 0)", "equivalent_wavevectors": 2, "frequency_cm-1": 24, "speed_km_per_s": 3.3, "lifetime_ps": 36, "percent_of_heat": 1.5}, {"branch": 1, "at": "q = (0, 1/9, −1/9)", "equivalent_wavevectors": 2, "frequency_cm-1": 31, "speed_km_per_s": 3.2, "lifetime_ps": 37, "percent_of_heat": 1.5}], "heat_capacity_weighted_anharmonic_linewidth_percent_of_frequency": 4.6, "cubic_forces_at_classical_thermal_displacements_percent_of_harmonic": 23, "four_phonon_percent_of_heat_carrying_phonons_scattering": 8, "tunnelling_percent_of_conductivity": 15}, "structure": {"cell": {"a": 5.291, "b": 5.331, "c": 5.586, "alpha": 90.84, "beta": 117.63, "gamma": 119.67}, "sites": [["Fe", "1a", 0, 0, 0], ["Fe", "1a", 0.0014, 0.5036, 0.4954], ["In", "1a", 0.4243, 0.712, 0.1377], ["Sn", "1a", 0.4175, 0.2081, 0.626], ["O", "1a", 0.202, 0.3926, 0.3199], ["O", "1a", 0.205, 0.2849, 0.8199], ["O", "1a", 0.4964, 0.1129, 0.3108], ["O", "1a", 0.5332, 0.9223, 0.8168], ["O", "1a", 0.8987, 0.6107, 0.8103], ["O", "1a", 0.9258, 0.8167, 0.3143]], "relaxed_in": "r²SCAN+U (U = 2.5 eV on Fe)", "starting_structure": "a calculated one from the Alexandria database"}, "ground_state": {"method": "r²SCAN+U", "program": "dft", "energy_above_hull_meV_per_atom": 39, "magnetic_order": "ferrimagnetic"}, "notes_on_the_results": {"notes": ["Those differ slightly, which adds to the error of any difference between the runs, and can by itself fail a check.", "The direction of the lowest principal value lies 39° from c.", "The conductivity would be 7% higher without four-phonon scattering, and unchanged in the relaxation-time approximation.", "Our own correction for the longest sound waves, which phono3py's mesh samples poorly, gives 14% of the conductivity.", "The grains' walls are taken to scatter every phonon. The conductivity in grains includes 0.62 W/(m K) of tunnelling, which was calculated again with the walls' scattering added to the modes' widths. The values by axis within one grain include tunnelling.", "Tunnelling isn't calculated again for the mean values without four-phonon scattering and with one isotope of each element, but is held at 0.62 W/(m K).", "By the fitted force constants, the lowest optical mode at Γ is 130 cm⁻¹, with 37% of its kinetic energy on Fe (23% on Fe2 and 14% on Fe1), 34% on In and 23% on Sn; and the lowest mode of the waves that double the cell, at q = (1/2, 0, 0), is 89 cm⁻¹, with 43% of its kinetic energy on In, 24% on Sn, 20% on Fe (14% on Fe2) and 13% on O. A mode can be low because its atoms are heavy, so these shares needn't show which atom is held most loosely.", "At 600 K its phonons are strongly damped. Heat then also shifts their frequencies, which is left out, and can change the value by a third or more.", "A separate calculation of its harmonic spectrum, by frozen waves, found no imaginary mode at its own wavevectors.", "The remaining notes are on the crystal's structure and ground state.", "The crystal's relaxation began in space group R3 with 10 atoms in the primitive cell, and didn't keep that symmetry.", "The lowest calculated mixture of competing phases rests on the fitted energy of Fe, with which that metal's compounds are usually off by 0.1 eV for each of its atoms, and seldom by over 0.3. Alloys and other metal-rich compounds of Fe are left out in r²SCAN+U, and one of them might lower the mixture."]}, "run_times": {"this_property": ["Drawing of randomly displaced supercells: 2 s on 4 vCPUs (AMD EPYC).", "r²SCAN+U single point, 296 runs (spin-polarised): from 21 s (30 atoms, 18 k-points) to 4.2 min (50 atoms, 18 k-points) on 16 vCPUs (AMD EPYC), summing to 3.9 h.", "r²SCAN+U single point, 4 runs (spin-polarised): from 5.1 min (30 atoms, 18 k-points) to 11 min (50 atoms, 12 k-points) on 16 vCPUs (AMD EPYC), summing to 32 min.", "PBEsol+U single point, 4 runs (10 atoms, spin-polarised): from 12 s (48 k-points, light settings) to 39 s (100 k-points) on 4 vCPUs (AMD EPYC), summing to 1.7 min.", "PBEsol+U single point (10 atoms, 384 k-points, spin-polarised): 21 s on 16 vCPUs (AMD EPYC).", "PBEsol+U search for the lowest filling of the orbitals, 2 runs (10 atoms, 3×3×3 k-mesh, spin-polarised, light settings): 18 to 85 s each on 4 vCPUs (AMD EPYC).", "PBEsol+U relaxation, 2 runs (10 atoms, spin-polarised): 28 s (7×7×7 k-mesh, 2 steps) and 50 s (180 k-points, 8 steps) on 16 vCPUs (AMD EPYC).", "PBEsol+U single point with band energies, 2 runs (10 atoms, 7×7×7 k-mesh, spin-polarised): 21 s (bands at 22 k-points) and 53 s (bands at 506 k-points) on 16 vCPUs (AMD EPYC).", "PBEsol+U DFPT permittivity and Born charges with their ground state (10 atoms, 7×7×7 k-mesh, 8×8×8 k-mesh for the field's response in a reduced basis, 800-point k-mesh for the sum of the electric susceptibility, spin-polarised): 6.8 min on 16 vCPUs (AMD EPYC).", "phono3py and FourPhonon, phonon Boltzmann transport with three-phonon scattering and randomly sampled four-phonon processes, after a fit of force constants to given forces (10 atoms, 891 three-phonon q-points): 21 min on 16 vCPUs (AMD EPYC).", "Together these used 79 vCPU-hours."]}}